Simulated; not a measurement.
{"formula": "Li2PbRuCl8", "space_group": "P-1", "property": "orbital make-up of the electronic states", "method": {"name": "r²SCAN+rVV10, with Löwdin's projections of the states", "program": "our DFT code", "known_error": "In our tests on 61 crystals, our DFT code and VASP agreed within 0.05 eV on a centre and 1 point on a share nine times in ten, but another choice of orbitals often changes a share by 10 to 60% of itself, and typically moves a centre by 0.1 eV, or by 0.3 for an early metal's d and 0.7 for a metal's p."}, "notes": ["Our DFT code projects the states on free atoms' orbitals, made orthogonal by Löwdin's method, and our own script averages over energy, so counts and shares are approximate.", "A shell's centre is the mean energy of the middle 80% of its filled states, over all its element's atoms, and its marks are the means around their 10% and 90% points. Its count includes its share of the bonds, so a formally empty shell has one too.", "Energies are from the valence-band top, and states are counted down to −12 eV, or −17 for Pb 6s, Pb 6p and Cl 3p. A shell may have gaps between its marks, so its centre is a mean and needn't be a level. Weight in a distant band can pull a mark far out, and the centre too.", "The shares of the highest filled and the lowest empty state are means over any states that are degenerate with them. Those within 0.3 eV can differ, since a flatter band nearby can outweigh that state.", "The rest of the states lies in shells that aren't named, such as most elements' outer s, or in no orbital, as between the atoms. Most metals' empty p shells aren't projected on, so their neighbours' counts and shares take in part of that weight.", "These states are calculated without spin–orbit coupling, which would split Pb 6p.", "The remaining notes are on the crystal's structure and ground state.", "Without a U, the gap in r²SCAN+rVV10 of a compound with moments on an open d shell can be several times too narrow.", "The magnetic orders were compared without spin–orbit coupling, which is strong on Ru, and can change which is lowest.", "r²SCAN+rVV10 can choose the wrong magnetic order, or give one to a crystal that really has none."], "values": {"filled_shells": {"Pb 6s": {"electrons_per_atom": 2.0, "centre_eV": -6.61, "lower_mark_eV": -8.0, "upper_mark_eV": -1.1}, "Pb 6p": {"electrons_per_atom": 1.2, "centre_eV": null, "lower_mark_eV": null, "upper_mark_eV": -2.0}, "Ru 4d": {"electrons_per_atom": 6.3, "centre_eV": -3.42, "lower_mark_eV": -5.2, "upper_mark_eV": -0.5}, "Cl 3p": {"electrons_per_atom": 5.4, "centre_eV": -2.65, "lower_mark_eV": -4.7, "upper_mark_eV": -1.2}}, "shares_within_0.3_eV_of_the_valence_band_top_percent": {"Ru 4d": 54, "Cl 3p": 40, "Pb 6s": 3, "Pb 6p": 1, "the rest": 2}, "shares_within_0.3_eV_of_the_conduction_band_bottom_percent": {"Ru 4d": 66, "Cl 3p": 31, "Pb 6s": 1, "Pb 6p": 1, "the rest": 2}, "shares_of_the_highest_filled_state_percent": {"Ru 4d": 54, "Cl 3p": 41, "Pb 6s": 3, "the rest": 2}, "shares_of_the_lowest_empty_state_percent": {"Ru 4d": 70, "Cl 3p": 27, "Pb 6p": 1, "the rest": 2}}, "structure": {"cell": {"a": 6.116, "b": 6.322, "c": 8.067, "alpha": 67.8, "beta": 89.27, "gamma": 79.83}, "sites": [["Li", "2i", 0.4675, 0.3212, 0.1938], ["Pb", "1a", 0, 0, 0], ["Ru", "1b", 0, 0, 0.5], ["Cl", "2i", 0.076, 0.2715, 0.2177], ["Cl", "2i", 0.1423, 0.2128, 0.6407], ["Cl", "2i", 0.3462, 0.7751, 0.5193], ["Cl", "2i", 0.4339, 0.7256, 0.0734]], "relaxed_in": "r²SCAN+rVV10", "starting_structure": "a calculated one from the Alexandria database"}, "ground_state": {"method": "r²SCAN+rVV10", "program": "our DFT code", "energy_above_hull_meV_per_atom": 59, "magnetic_order": "antiferromagnetic"}, "notes_on_the_results": {"notes": ["Part of Pb 6p lies far down, among the s bands, which pull its lower mark down to −14.9 eV, and can pull its centre too, which comes out at −4.95 eV, so neither is given as a value."]}, "run_times": {"this_property": ["Our DFT code, r²SCAN+rVV10 single point with density of states (24 atoms, 60 k-points, 400-point k-mesh for the density of states, spin-polarised): 4.0 min on 16 vCPUs (Intel Xeon)."]}}